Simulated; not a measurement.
{"reaction": "MoI → Mo + I", "what": "Loss of I from molybdenum monoiodide as a radical, in the gas", "about": "Each species is calculated as one uncharged molecule in vacuum, in its lowest form found, whatever its form in a real solid, liquid or vapour. Molecules are chosen to fill series, and some have never been made.", "series": ["Loss of I from MI as a radical, in the gas", "Loss of X from MoX as a radical, in the gas", "Loss of I from MoIₙ as a radical, in the gas"], "method": {"program": "The DFT code, in Gaussian basis sets, with all electrons and scalar relativity (X2C).", "structures": "Shapes, conformers and spins were searched with the learned potential OrbMol-v2. The lowest few of each spin were then relaxed in PBE0-D3(BJ), which also gave the harmonic vibrations. That used x2c-TZVPPall on C and H, and the energies' basis on other atoms.", "energies": "Single points on those structures, each with a search for lower electronic states, in x2c-TZVPPall (quadruple zeta from K on) with added diffuse functions, and with no counterpoise correction. Open shells are unrestricted, and so is a singlet where that lowers it. Each species has the spin that is lowest in ωB97M-V, which is the main method. ωB97M(2) is a double hybrid. Its second-order term can fail badly for a partly filled d shell, above all in the first row.", "CCSD(T)": "On restricted Hartree–Fock orbitals, in x2c-TZVPPall, plus MP2's change on going to x2c-QZVPPall with added diffuse functions. Hf to Hg instead have cc-pwCVTZ-PP and cc-pwCVQZ-PP, with core potentials. The valence is correlated, with any shells just under it, and the rest is frozen. It isn't extrapolated to a complete basis.", "thermal_terms": "An ideal gas at 1 bar, of rigid rotors with PBE0-D3(BJ)'s unscaled harmonic vibrations. The entropy of modes under about 100 cm⁻¹ is damped by Grimme's formula. Only one conformer counts, so entropies and free energies of floppy molecules are rough. All the methods share these terms, and the spin–orbit shift.", "charges_and_bond_orders": "Intrinsic charges and spin populations come from the DFT code's own form of intrinsic atomic orbitals, and bond orders are Wiberg–Mayer indices in similar orbitals.", "spin_orbit_coupling": "Its shift is that of self-consistent two-component PBE0, in a triple-zeta basis with spin–orbit core potentials on heavy atoms. A light degenerate radical has its first-order lowering instead, and a free F, Cl or Br atom has its hydride's shift plus that lowering (an atom's from the DFT code's built-in PBE atom)."}, "check_against_measurements": "On 30 measured transition metals' bond enthalpies (nearly all to F, Cl or methyl, and none of them to Zr or Hf), ωB97M-V is off by a mean of 18 kJ/mol (4.8%), and passes the marks that were set beforehand. Its changes between like molecules are 23% off, and 47 of the 49 clear ones have the right sign. The other methods' mean errors are PBE0-D3(BJ) 3.7%, r²SCAN-D4 6.2%, ωB97M(2) 5.3%, CCSD(T) 3.8% on 25. CCSD(T)'s leaves out 1 case with a free Cu atom or opposed spins, withheld by a rule made after this check showed that such values can be far off.", "check_of_the_search": "Of 139 random reactions that were searched again, with 2.5 times the effort and other random starts, 0 of 263 species and 2 of 32 saddles came out over 4 kJ/mol lower. The largest fall in a barrier was 41 kJ/mol (13%). The reaction enthalpies moved by a mean of 0.1 kJ/mol (0.04%). That leaves out 1 whose repeat hadn't ended.", "products_less_reactants": {"enthalpy_at_298_K_kJ_per_mol": {"ωB97M-V": 246.9, "PBE0-D3(BJ)": 249.6, "r²SCAN-D4": 243.8, "ωB97M(2)": 257.8, "CCSD(T)": 249.7}, "agreement": "The 5 values agree on its sign. They span 14 kJ/mol, or 6% of ωB97M-V's.", "its_parts_kJ_per_mol": {"ωB97M-V electronic energy": 277.1, "spin–orbit shift": -31.3, "PBE0-D3(BJ) zero-point energy": -1.3, "heating to 298 K": 2.3}, "PBE0-D3(BJ)_entropy_at_298_K_J_per_mol_K": 85, "ωB97M-V_Gibbs_energy_at_1_bar_kJ_per_mol": {"298 K": 222, "500 K": 204, "700 K": 187}, "D3(BJ)_dispersion's_part_of_PBE0's_value_kJ_per_mol": 5.4}, "the_broken_bond_in_PBE0-D3(BJ)": {"ligand": "I", "distances_Å": {"Mo–I": 2.633}, "bond_order": 0.96, "relaxed_force_constant_N_per_m": 148, "ligand's_intrinsic_charge_e": -0.41, "ligand's_Bader_charge_e": -0.52, "electronic_energy_to_part_the_unrelaxed_fragments_kJ_per_mol": 279, "their_relaxation_afterwards_kJ_per_mol": {"the rest": 0, "the ligand": 0}}, "ceilings_on_the_rate": {"method": "A rough ceiling, as no path was searched: the equilibrium constant, times the rate at which the two products would rejoin if every collision of hard spheres 5 Å across did so, and at most kT/h. A barrier to rejoining, a change of spin or the need to line up makes the real rate lower, perhaps by powers of ten. It's the forward rate alone, in the high-pressure limit, so a small molecule at a reactor's pressure can be far slower, and a surface far faster. The rates aren't checked against measurements, and an error of 10 kJ/mol changes one 8-fold at 300 °C. The methods share their entropies, whose error can be tenfold too, and isn't in the spread.", "200 °C": {"log10_of_the_rate_per_s": {"ωB97M-V": -13.1, "PBE0-D3(BJ)": -13.4, "r²SCAN-D4": -12.8, "ωB97M(2)": -14.3, "CCSD(T)": -13.4}, "spread_across_methods_in_powers_of_ten": 1.6, "in_ωB97M-V": {"set_by": "the products' parting", "ΔH_kJ_per_mol": 248, "log10_of_the_prefactor_of_exp(−ΔH/RT)_per_s": 14.2}}, "300 °C": {"log10_of_the_rate_per_s": {"ωB97M-V": -8.4, "PBE0-D3(BJ)": -8.6, "r²SCAN-D4": -8.1, "ωB97M(2)": -9.4, "CCSD(T)": -8.6}, "spread_across_methods_in_powers_of_ten": 1.3, "in_ωB97M-V": {"set_by": "the products' parting", "ΔH_kJ_per_mol": 248, "log10_of_the_prefactor_of_exp(−ΔH/RT)_per_s": 14.3}}, "400 °C": {"log10_of_the_rate_per_s": {"ωB97M-V": -5.0, "PBE0-D3(BJ)": -5.2, "r²SCAN-D4": -4.8, "ωB97M(2)": -5.9, "CCSD(T)": -5.3}, "spread_across_methods_in_powers_of_ten": 1.1, "in_ωB97M-V": {"set_by": "the products' parting", "ΔH_kJ_per_mol": 249, "log10_of_the_prefactor_of_exp(−ΔH/RT)_per_s": 14.3}}}, "species": [{"species": "MoI", "name": "molybdenum monoiodide", "formula": "IMo", "spin": "sextet", "⟨S²⟩_in_ωB97M-V": 8.765, "spins_tried": ["doublet", "quartet", "sextet"], "starts_relaxed": {"by the learned potential": 30, "by DFT, until clearly higher": 3}, "in_PBE0-D3(BJ)": {"bonds_to_the_centre": [{"ligand": "I", "count": 1, "distances_Å": {"Mo–I": 2.633}, "bond_order": 0.96, "relaxed_force_constant_N_per_m": 148, "ligand's_intrinsic_charge_e": -0.41}], "centre's_charge_e": {"intrinsic": 0.41, "Bader": 0.52}, "centre's_intrinsic_spin_population": 5.01, "dipole_moment_D": 4.84, "highest_filled_level_eV": -6.05, "orbital_gap_eV": 3.24, "zero_point_energy_kJ_per_mol": 1.3, "entropy_at_298_K_J_per_mol_K": 278, "strongest_harmonic_infrared_bands_[cm⁻¹,km/mol]": [[214, 15]], "atoms_Å": "Mo 0.000 0.000 0.000; I -2.617 -0.140 -0.256"}}, {"species": "Mo", "name": "molybdenum atom", "formula": "Mo", "spin": "septet", "⟨S²⟩_in_ωB97M-V": 12.002, "spins_tried": ["singlet", "triplet", "quintet", "septet"], "in_PBE0-D3(BJ)": {"centre's_intrinsic_spin_population": 6.0, "dipole_moment_D": 0.0, "highest_filled_level_eV": -5.14, "orbital_gap_eV": 4.19, "zero_point_energy_kJ_per_mol": 0.0, "entropy_at_298_K_J_per_mol_K": 182, "atoms_Å": "Mo 0.000 0.000 0.000"}}, {"species": "I", "name": "iodine atom", "formula": "I", "smiles": "[I]", "spin": "doublet", "⟨S²⟩_in_ωB97M-V": 0.753}], "run_times": ["search over shapes, conformers and spins, with the learned potential OrbMol-v2 (2 atoms): 8 s on 4 vCPUs (AMD EPYC).", "PBE0-D3(BJ) relaxations and vibrations, in the DFT code, 3 runs (1 to 2 atoms): 6 to 265 s each on 4 vCPUs (AMD EPYC).", "single points in four functionals, with PBE0's charges and bond orders, in the DFT code, 3 runs (1 to 2 atoms): 7 to 78 s each on 4 vCPUs (AMD EPYC).", "PBE0 single points without and with spin–orbit coupling, in the DFT code, 3 runs (1 to 2 atoms): 4 to 20 s each on 4 vCPUs (AMD EPYC).", "CCSD(T) in a triple-zeta basis, and MP2 in a quadruple-zeta one, in the DFT code (2 atoms): 26 s on 8 vCPUs (AMD EPYC).", "CCSD(T) in a triple-zeta basis, and MP2 in a quadruple-zeta one, in the DFT code, 2 runs (1 atoms): 5 to 8 s each on 4 vCPUs (AMD EPYC).", "PBE0-D3(BJ) single points of the two unrelaxed fragments, in the DFT code (1 atoms): 7 s on 4 vCPUs (AMD EPYC)."]}